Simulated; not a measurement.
{"material": "amorphous SiO₂/largely crystalline HfO₂ with an oxide layer of 75% Lu and 25% Sr", "family": "dipole layers between amorphous silica and largely crystalline hafnia", "design": {"dopant": "Lu", "codopant": "Sr", "share": 25}, "added_cations_1e14_per_cm2": {"Lu": 5.44, "Sr": 1.81}, "method": "Learned potentials made this structure. NEP89 quenched the two films, and PET-MAD relaxed them, and then, with every mass set to 25 u, melted the middle of the stack at 5000 K, held it at 3200 K for 4.5 ps, cooled it to 1400 K in 9 ps and then to 100 K, and relaxed it. r²SCAN at 500 eV (PAW, Γ point, dipole correction) then relaxed it for up to 12 steps, towards 0.12 eV/Å. Atoms tagged 0 stayed where the potentials put them, and those tagged 2 moved as one body. The undoped stacks' and crystalline oxides' values were calculated beforehand in the DFT code, with the same PAW files. A threshold shift is the vacuum step of a blank, which is the same stack with a layer of HfO₂, less this stack's.", "check_against_measurements": "This method missed its check: for six elements, differences between mean shifts were 0.32 V off, where 0.25 was allowed and predicting no change gives 0.44. That supports a large change's direction, and not its size. The other quantities are unchecked. No measured shift was compared for Lu. Measured with Sr alone, in other stacks: the most negative of five caps of unknown dose (Kirsch et al., Applied Physics Letters, 2008), whose shifts were 0.25 to 0.6 V in size (Sivasubramani et al., VLSI Symposium 2007).", "limits": "There is no silicon channel, gate metal or fixed charge, and the layer was put at the interface by hand. The potentials have no explicit long-range electrostatics. PET-MAD's energies favour large dipoles more than r²SCAN's do, so it probably exaggerates differences between layers. The slab's free faces can set its gap. The melt's height is fixed by an assumed volume for each oxide, which the added thickness mostly repeats.", "note": "This is one small glass. Its step scatters from glass to glass by 0.6 to 1.2 V, depending on the layer, so only the mean of many is a prediction. A state's shares are as the DFT code divides it among the atoms, and another division would give other shares.", "zero_of_the_shifts": "The blank only adds HfO₂ to HfO₂, which should shift nothing, yet its vacuum step lies 0.26 ± 0.05 V from that of the stack with no layer, for an unknown cause. So the zero of these shifts is unsure by about that much, and those from the blank were mostly more negative than the measured ones.", "threshold_shift_of_all_cells_V": {"mean": -0.418, "standard_error": 0.079, "cells": 126, "mean_from_the_stack_with_no_layer": -0.154}, "r2SCAN": {"vacuum_step_hafnia_less_silica_eV": -0.136, "slab_gap_eV": 4.121, "highest_filled_state_shares": {"O": 0.91, "Si": 0.0, "Hf": 0.03, "Sr": 0.0, "Lu": 0.05}, "lowest_empty_state_shares": {"O": 0.69, "Si": 0.24, "Hf": 0.01, "Sr": 0.01, "Lu": 0.05}, "threshold_shift_V": -1.252, "largest_force_left_eV_per_angstrom": 0.084, "dopants": {"Lu": {"effective_coordination_number": 4.97, "oxygen_bond_angstrom": 2.182, "share_of_its_oxygens_on_Si": 0.67, "share_of_its_oxygens_on_Hf": 0.38}, "Sr": {"effective_coordination_number": 4.84, "oxygen_bond_angstrom": 2.452, "share_of_its_oxygens_on_Si": 0.36, "share_of_its_oxygens_on_Hf": 0.55}}, "Si_O_Si_bridges": 41, "oxygens_on_one_Si": 14, "O_O_bonds": 0}, "structure_from_the_learned_potentials": {"cell_angstrom": [10.5, 10.5, 29.0], "elements": "O O O Si O O Si Si O O O O O O Si O O Si Si O O O Si O O Si Si Si Si O O O Si Si O O O O O O O O O Si O Si O O O O O O Si Si Si O Si O Si O Si O O Si O Si Si O O O O O O O Hf O O O Hf O O O Hf O O O O Hf Hf Hf O Hf Hf Hf O Hf Hf O Hf O Hf Hf O O O Hf Hf O O O O O Hf O O O Hf O O O Hf Hf O Hf O Hf Hf O O O O O O O O O Hf O O O O O O O Sr Lu O O Lu O O O Lu O Lu O Lu O Lu O O O Sr", "tags": "0010101110110011100001100000111101010111100011001100110001111111000011002121222112111212221121211121112122122111121222122221211111122211222212121111111111111111111", "positions_angstrom": [[1.993, 1.491, 8.962], [4.124, 2.274, 7.565], [4.476, 9.58, 13.003], [9.264, 4.665, 6.041], [8.553, 9.064, 10.258], [5.684, 2.677, 5.534], [5.19, 9.405, 9.422], [3.575, 5.73, 13.404], [8.198, 1.15, 10.27], [8.797, 4.752, 7.596], [4.95, 6.653, 13.274], [1.009, 7.821, 10.461], [2.145, 7.383, 8.025], [10.11, 0.345, 8.718], [5.383, 3.918, 10.198], [1.134, 2.122, 13.777], [3.83, 3.517, 9.737], [0.971, 0.713, 7.955], [4.201, 2.12, 5.959], [4.209, 0.537, 5.597], [8.827, 8.846, 6.051], [4.089, 4.15, 13.393], [8.667, 10.406, 9.314], [0.707, 1.694, 6.672], [6.186, 9.282, 6.03], [2.077, 8.446, 6.793], [9.853, 7.606, 6.36], [4.667, 9.713, 6.418], [3.926, 9.882, 14.598], [2.597, 9.136, 15.121], [8.382, 6.413, 10.089], [6.39, 4.377, 9.012], [0.854, 7.152, 8.99], [9.551, 5.245, 10.416], [7.365, 2.613, 7.665], [2.622, 6.262, 12.138], [4.688, 10.034, 8.007], [3.941, 9.007, 10.378], [0.393, 5.626, 9.544], [2.172, 8.966, 12.296], [3.213, 0.86, 11.58], [10.065, 7.369, 7.987], [2.804, 2.816, 5.386], [7.881, 3.848, 8.582], [5.869, 0.114, 10.23], [6.738, 1.162, 11.065], [1.689, 9.894, 7.397], [1.978, 3.761, 7.663], [7.194, 5.324, 13.342], [5.875, 2.159, 16.208], [3.549, 8.567, 6.117], [7.71, 10.076, 8.054], [3.423, 9.798, 11.718], [1.532, 7.502, 12.014], [2.926, 2.761, 8.532], [8.186, 3.61, 5.368], [1.425, 3.113, 6.278], [6.248, 8.136, 9.356], [7.544, 7.77, 10.303], [7.03, 0.658, 12.558], [6.174, 6.105, 12.371], [5.492, 5.209, 11.191], [6.042, 2.635, 10.994], [9.267, 9.326, 14.836], [9.304, 6.249, 5.624], [7.235, 2.443, 6.042], [7.643, 9.903, 6.443], [7.726, 0.898, 5.752], [8.848, 3.825, 9.89], [9.768, 5.037, 11.987], [0.268, 4.088, 5.708], [0.856, 7.983, 5.809], [8.123, 5.092, 23.58], [3.955, 8.655, 19.963], [1.578, 3.339, 23.204], [5.315, 9.447, 15.28], [8.12, 1.592, 23.575], [0.107, 10.34, 21.818], [9.493, 8.589, 22.105], [4.01, 1.536, 19.953], [1.478, 8.632, 19.564], [0.105, 3.341, 21.816], [2.654, 10.394, 19.444], [10.03, 1.458, 16.206], [8.597, 2.892, 17.758], [2.83, 10.347, 21.62], [1.429, 1.635, 19.68], [1.579, 10.34, 23.206], [1.579, 6.838, 23.199], [6.83, 6.839, 23.207], [6.041, 3.112, 19.002], [2.395, 3.474, 19.48], [4.245, 8.592, 22.102], [0.038, 8.737, 18.159], [2.873, 8.592, 23.572], [7.867, 10.2, 19.529], [8.076, 6.892, 19.551], [5.875, 5.068, 16.378], [6.826, 3.339, 23.204], [9.28, 6.969, 17.97], [7.887, 3.512, 19.505], [7.902, 1.595, 16.273], [0.43, 1.59, 23.632], [3.665, 3.377, 17.897], [2.873, 5.089, 23.57], [9.493, 1.59, 22.104], [10.405, 1.615, 18.233], [5.682, 8.593, 23.632], [5.355, 3.338, 21.814], [2.913, 6.0, 14.804], [9.015, 1.644, 19.951], [1.188, 10.475, 17.764], [4.955, 1.682, 18.014], [2.832, 6.841, 21.616], [3.927, 5.046, 20.013], [5.358, 6.841, 21.818], [4.24, 1.589, 22.104], [0.432, 5.092, 23.63], [6.877, 8.463, 19.287], [8.081, 10.34, 21.621], [6.828, 10.34, 23.204], [9.491, 5.09, 22.105], [8.123, 8.59, 23.578], [5.09, 4.92, 18.16], [0.432, 8.587, 23.631], [2.762, 6.955, 19.453], [0.13, 5.401, 17.768], [7.949, 10.238, 15.277], [1.463, 5.328, 19.421], [6.812, 5.438, 19.142], [9.267, 5.044, 19.849], [8.08, 6.84, 21.622], [0.107, 6.839, 21.81], [5.681, 5.09, 23.629], [6.655, 0.549, 18.182], [0.788, 3.448, 17.969], [4.244, 5.09, 22.1], [5.679, 1.589, 23.631], [2.826, 3.335, 21.617], [2.872, 1.591, 23.58], [4.064, 6.649, 17.977], [8.077, 3.343, 21.62], [9.342, 8.634, 19.989], [5.359, 10.341, 21.811], [5.258, 8.664, 17.576], [9.303, 6.022, 13.841], [10.144, 10.264, 13.864], [0.498, 7.254, 13.242], [1.168, 0.51, 15.233], [9.161, 10.303, 18.055], [6.863, 7.551, 11.819], [3.474, 0.946, 14.638], [1.446, 7.284, 15.372], [7.945, 2.829, 14.741], [6.654, 9.327, 13.634], [1.353, 7.064, 17.552], [6.042, 3.846, 14.803], [10.317, 8.83, 15.982], [2.994, 2.28, 13.084], [8.45, 8.074, 14.131], [10.384, 5.651, 15.716], [3.819, 0.052, 17.809], [9.415, 2.016, 12.99]]}, "structure_after_r2SCAN": {"cell_angstrom": [10.5, 10.5, 29.0], "elements": "O O O Si O O Si Si O O O O O O Si O O Si Si O O O Si O O Si Si Si Si O O O Si Si O O O O O O O O O Si O Si O O O O O O Si Si Si O Si O Si O Si O O Si O Si Si O O O O O O O Hf O O O Hf O O O Hf O O O O Hf Hf Hf O Hf Hf Hf O Hf Hf O Hf O Hf Hf O O O Hf Hf O O O O O Hf O O O Hf O O O Hf Hf O Hf O Hf Hf O O O O O O O O O Hf O O O O O O O Sr Lu O O Lu O O O Lu O Lu O Lu O Lu O O O Sr", "tags": "0010101110110011100001100000111101010111100011001100110001111111000011002121222112111212221121211121112122122111121222122221211111122211222212121111111111111111111", "positions_angstrom": [[1.993, 1.491, 8.962], [4.124, 2.274, 7.565], [4.304, 9.852, 12.903], [9.264, 4.665, 6.041], [8.537, 9.157, 10.261], [5.684, 2.677, 5.534], [5.165, 9.455, 9.43], [3.393, 6.078, 13.275], [8.136, 1.265, 10.161], [8.797, 4.752, 7.596], [4.797, 6.944, 13.091], [0.866, 7.996, 10.354], [2.145, 7.383, 8.025], [10.11, 0.345, 8.718], [5.355, 4.056, 10.115], [0.994, 2.528, 13.487], [3.8, 3.608, 9.693], [0.971, 0.713, 7.955], [4.201, 2.12, 5.959], [4.209, 0.537, 5.597], [8.827, 8.846, 6.051], [3.897, 4.506, 13.246], [8.652, 10.474, 9.303], [0.707, 1.694, 6.672], [6.186, 9.282, 6.03], [2.077, 8.446, 6.793], [9.853, 7.606, 6.36], [4.667, 9.713, 6.418], [3.745, 10.313, 14.448], [2.42, 9.589, 14.998], [8.349, 6.515, 10.06], [6.39, 4.448, 8.929], [0.854, 7.152, 8.99], [9.496, 5.349, 10.429], [7.365, 2.613, 7.665], [2.466, 6.57, 11.992], [4.688, 10.034, 8.007], [3.887, 9.112, 10.358], [0.388, 5.663, 9.597], [1.987, 9.286, 12.136], [3.152, 1.092, 11.365], [10.065, 7.369, 7.987], [2.804, 2.816, 5.386], [7.881, 3.848, 8.582], [5.831, 0.2, 10.185], [6.684, 1.293, 10.971], [1.689, 9.894, 7.397], [1.978, 3.761, 7.663], [7.054, 5.618, 13.207], [5.624, 2.645, 15.956], [3.549, 8.567, 6.117], [7.71, 10.076, 8.054], [3.305, 10.035, 11.592], [1.379, 7.804, 11.913], [2.926, 2.761, 8.532], [8.186, 3.61, 5.368], [1.425, 3.113, 6.278], [6.226, 8.204, 9.294], [7.521, 7.885, 10.255], [6.954, 0.863, 12.472], [6.025, 6.351, 12.229], [5.418, 5.389, 11.053], [6.01, 2.776, 10.903], [9.104, 9.79, 14.597], [9.304, 6.249, 5.624], [7.235, 2.443, 6.042], [7.643, 9.903, 6.443], [7.726, 0.898, 5.752], [8.814, 3.904, 9.917], [9.667, 5.18, 12.003], [0.268, 4.088, 5.708], [0.856, 7.983, 5.809], [7.808, 5.827, 23.287], [3.647, 9.366, 19.666], [1.264, 4.074, 22.911], [5.13, 9.942, 15.167], [7.806, 2.328, 23.283], [-0.207, 11.075, 21.526], [9.179, 9.324, 21.812], [3.672, 2.292, 19.664], [1.176, 9.34, 19.315], [-0.209, 4.077, 21.524], [2.332, 11.101, 19.17], [9.81, 2.071, 15.895], [8.296, 3.492, 17.463], [2.516, 11.082, 21.328], [1.11, 2.321, 19.417], [1.265, 11.075, 22.913], [1.265, 7.574, 22.907], [6.516, 7.575, 22.915], [5.747, 3.813, 18.726], [2.136, 4.132, 19.208], [3.931, 9.327, 21.809], [-0.252, 9.419, 17.906], [2.559, 9.327, 23.279], [7.604, 10.917, 19.262], [7.751, 7.613, 19.261], [5.664, 5.625, 16.107], [6.512, 4.074, 22.912], [8.969, 7.701, 17.696], [7.59, 4.196, 19.191], [7.666, 2.031, 16.064], [0.116, 2.326, 23.339], [3.385, 4.071, 17.587], [2.559, 5.824, 23.277], [9.179, 2.325, 21.812], [10.134, 2.317, 17.933], [5.368, 9.329, 23.34], [5.041, 4.074, 21.521], [2.724, 6.433, 14.651], [8.728, 2.35, 19.665], [0.899, 11.155, 17.501], [4.661, 2.379, 17.74], [2.518, 7.577, 21.323], [3.651, 5.761, 19.713], [5.044, 7.577, 21.525], [3.926, 2.324, 21.812], [0.118, 5.828, 23.337], [6.586, 9.186, 19.085], [7.767, 11.076, 21.328], [6.514, 11.075, 22.911], [9.177, 5.826, 21.812], [7.809, 9.325, 23.285], [4.797, 5.616, 17.853], [0.118, 9.322, 23.338], [2.457, 7.636, 19.17], [-0.2, 6.055, 17.689], [7.775, 10.646, 15.089], [1.177, 5.982, 19.25], [6.525, 6.143, 18.825], [8.984, 5.748, 19.507], [7.766, 7.575, 21.329], [-0.207, 7.575, 21.518], [5.367, 5.825, 23.336], [6.333, 1.207, 17.97], [0.518, 4.132, 17.729], [3.93, 5.825, 21.807], [5.365, 2.325, 23.338], [2.512, 4.071, 21.324], [2.558, 2.327, 23.287], [3.758, 7.337, 17.669], [7.763, 4.079, 21.327], [9.052, 9.366, 19.698], [5.045, 11.076, 21.519], [4.934, 9.386, 17.466], [9.121, 6.389, 13.765], [9.968, 10.719, 13.614], [0.33, 7.58, 13.119], [0.962, 0.995, 15.036], [8.842, 11.011, 17.722], [6.774, 7.756, 11.723], [3.298, 1.368, 14.37], [1.27, 7.745, 15.248], [7.686, 3.21, 14.498], [6.474, 9.607, 13.565], [1.061, 7.698, 17.412], [5.816, 4.28, 14.618], [10.186, 9.399, 15.752], [2.836, 2.637, 12.769], [8.33, 8.468, 13.982], [10.149, 6.198, 15.613], [3.496, 0.778, 17.532], [9.242, 2.507, 12.812]]}, "run_times": ["melt and quench of 2 cells with the learned potential PET-MAD, 64 runs (163 atoms): 2,035 to 5,457 s each on 4 vCPUs (AMD EPYC, Intel Xeon).", "r²SCAN relaxation, 127 runs (163 atoms): 138 to 1,285 s each on 16 vCPUs (AMD EPYC, Intel Xeon).", "HSE06 single point, 4 runs (163 atoms): 678 to 1,212 s each on 16 vCPUs (Intel Xeon)."]}